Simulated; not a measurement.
{"formula": "Tl2AgBr2Cl", "space_group": "Cmc2_1", "property": "band gap", "method": {"name": "HSE06, without phonons or spin–orbit coupling, but for the values that name the coupling", "program": "dft", "known_error": "In our tests on ten halides of Tl or Pb, HSE06 without spin–orbit coupling missed the measured gap by 0.3 eV on average, either way."}, "notes": ["HSE06's band edges were sought on its k-mesh, at points where the ground state's bands lie at or near their edges, and where its own levels pointed to a narrower gap. So a place that symmetry doesn't fix is usually taken from those bands, and is only rough.", "The change that spin–orbit coupling makes to the gap is from HSE06 made self-consistent with it.", "In our tests on five halides of Tl or Pb, HSE06's gap with the coupling was 0.4 to 1.0 eV narrower than the measured one.", "Coordinates of k are in the reciprocal axes of the conventional cell."], "caution": "The crystal's structure or ground state is in some doubt; see the notes after the results.", "values": {"band_gap_eV": 3.29, "gap_type": "direct", "valence_top_at": "near k = (0.5, 0.5, 0.42)", "conduction_bottom_at": "near k = (0.5, 0.5, 0.42)", "least_direct_gap_eV": 3.29, "band_gap_with_spin_orbit_eV": 3.03, "least_direct_gap_with_spin_orbit_eV": 3.03}, "structure": {"cell": {"a": 17.955, "b": 6.467, "c": 6.395}, "sites": [["Tl", "8b", 0.166, 0.2179, 0], ["Ag", "4a", 0, 0.4013, 0.3598], ["Br", "8b", 0.1375, 0.2843, 0.5043], ["Cl", "4a", 0, 0.2199, -0.0026]], "relaxed_in": "r²SCAN+rVV10", "starting_structure": "a calculated one from the Alexandria database"}, "ground_state": {"method": "r²SCAN+rVV10", "program": "dft", "energy_above_hull_meV_per_atom": 62, "band_gap_eV": 2.74, "band_gap_with_spin_orbit_eV": 2.48, "magnetic_order": "none"}, "notes_on_the_results": {"notes": ["The remaining notes are on the crystal's structure and ground state.", "The crystal's relaxation moved far from the starting structure."]}, "run_times": {"this_property": ["HSE06 single point with band energies, 2 runs (12 atoms): 17 s (15 k-points, bands at 2 k-points) and 30 s (24 k-points, bands at 4 k-points) on 16 vCPUs (Intel Xeon).", "HSE06+SOC single point with band energies (12 atoms, 15 k-points, bands at 2 k-points): 80 s on 32 vCPUs (Intel Xeon).", "Together these used 55 vCPU-minutes."]}}